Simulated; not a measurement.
{"formula": "Ca2Bi2O2Se3", "space_group": "C2/m", "property": "refractive index and optical absorption", "method": {"name": "r²SCAN with spin–orbit coupling, by independent particles, with the shift that would give HSE06's gap without the coupling, and without excitons, local fields or phonons", "program": "dft", "known_error": "In our tests it missed 15 measured gaps of compounds of Tl, Pb or Bi by 0.4 eV on average, mostly too low, and eight refractive indices were 4% too high."}, "notes": ["Each transition is smeared by 0.1 eV, which limits how well an onset is placed.", "The remaining notes are on the crystal's structure and ground state.", "Without spin–orbit coupling, the gap in r²SCAN of a compound of Pb, Bi or Po can be far wider than the real one, as it is in PbTe and Bi₂Te₃.", "With spin–orbit coupling a gap in r²SCAN is usually too narrow, so it needn't be nearer the real one than the gap without."], "structure": {"cell": {"a": 13.262, "b": 4.004, "c": 9.269, "beta": 122.46}, "sites": [["Ca", "4i", 0.1184, 0, 0.4036], ["Bi", "4i", 0.3062, 0, 0.8638], ["O", "4i", 0.3125, 0, 0.641], ["Se", "2a", 0, 0, 0], ["Se", "4i", 0.3776, 0, 0.2923]], "relaxed_in": "r²SCAN", "starting_structure": "a calculated one, made by putting other elements into a structure from the Materials Project or the Crystallography Open Database and relaxing it with the learned potential PET-OMat"}, "values": {"refractive_index_at_long_wavelengths": 3.31, "electronic_permittivity": 11.3, "refractive_index_at_589_nm": 4.27, "refractive_index_at_589_nm_by_polarisation": {"at 8° from c": 2.72, "along b": 4.83, "nearly perpendicular to the bc plane": 5.25}, "birefringence_at_long_wavelengths": 1.337, "birefringence_at_589_nm": 2.532, "abbe_number": null, "onset_of_direct_absorption_at_1_per_μm_eV": 1.1, "onset_above_band_gap_eV": 0.13, "onset_of_direct_absorption_at_10_per_μm_eV": 1.82, "direct_absorption_at_589_nm_per_μm": 19, "efficiency_of_an_ideal_solar_cell_0.5_μm_thick_by_direct_absorption_percent": 27.2}, "ground_state": {"method": "r²SCAN", "program": "dft", "energy_above_hull_meV_per_atom": 17, "magnetic_order": "none"}, "notes_on_the_results": {"notes": ["Every transition is moved up by 0.17 eV, which without the coupling would make the least direct gap 1.58 eV, as in HSE06. The coupling narrows r²SCAN's least direct gap by 0.53 eV, to 0.88 eV, which the shift makes 1.04 eV. It narrows r²SCAN's band gap by 0.28 eV, and the same change turns the 1.24 eV in HSE06 into 0.97 eV.", "Some polarisation reaches 1 per μm at 1.05 eV, and at 1.89 eV all of them do, a spread of 0.84 eV. The first polarisation lies nearly perpendicular to the bc plane and the last at 6° from c, 88° apart.", "Up to 8 eV, the mean ε₂, smoothed, has a peak of 19 at 2.5 eV.", "Light of 589 nm lies above the direct gap, so the index there is the real part of a complex one, which we haven't tested and which can change fast with the wavelength. The mean index doesn't rise from 656 nm to 486, where it is 4.01 and 3.92, so it has no Abbe number.", "The mean indices, the absorption, its onsets and the efficiency are from n and k averaged over the three principal polarisations, whose permittivities are the eigenvalues of the complex tensor. The electronic permittivity is the mean of those eigenvalues in the static limit, and so needn't be the mean index squared. At 589 nm the three polarisations have indices of 2.72, 4.83 and 5.25, and coefficients 4πk/λ of 2.6, 28 and 25 per μm. The onsets that are given for single polarisations are for linear ones, which needn't be these. Where the polarisations differ much, a real film or powder can be far from their mean, depending on its grains' size and orientation.", "Sunlight (AM1.5G) offers 50.0 mA/cm² above the band gap of 0.97 eV, of which a film 500 nm thick on a mirror, with no reflection at its front, absorbs 43.8 by direct transitions. With only the radiative loss of a perfect absorber with that gap, a film's efficiency would be 27.2%.", "Without the coupling, by the same functional and shift, absorption would reach 1 per μm at 1.69 eV, which is 0.45 eV above its band gap of 1.24 eV; the spread between polarisations would be 0.92 eV; at 589 nm the absorption would be 3.3 per μm and the index 3.97; a film's efficiency would be 19.4%."]}, "run_times": {"this_property": ["r²SCAN single point, 2 runs (9 atoms): 8 s (48 k-points) and 16 s (200 k-points) on 4 vCPUs (AMD EPYC).", "HSE06 single point with band energies (9 atoms, 81 k-points, bands at 4 k-points): 31 s on 16 vCPUs (AMD EPYC).", "r²SCAN+SOC single point with band energies (9 atoms, 48 k-points, with a search for the band edges over many further k-points): 11 s on 16 vCPUs (AMD EPYC).", "r²SCAN+SOC single point with independent-particle optics (9 atoms, 240 k-points, 1,920-point k-mesh for the optics, 98 empty bands): 38 min on 16 vCPUs (AMD EPYC).", "r²SCAN single point with independent-particle optics (9 atoms, 240 k-points, 1,920-point k-mesh for the optics, 49 empty bands): 1.8 min on 16 vCPUs (AMD EPYC).", "r²SCAN single point with independent-particle optics (9 atoms, 108 k-points, 49 empty bands): 7.2 min on 4 vCPUs (AMD EPYC).", "Together these used 11 vCPU-hours."]}}